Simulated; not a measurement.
{"formula": "Mn3FeN", "space_group": "Cmmm", "property": "magnetocrystalline anisotropy and orbital moments", "method": {"name": "r²SCAN with spin–orbit coupling, in the projected form, by second variation, summed by tetrahedra, without the spins' canting", "program": "dft", "known_error": "On 20 ferromagnetic metals in our tests, given their measured structures and orders, it had the measured easy direction for 16 and the anisotropy constant within a factor of two for 10, but another order can reverse its sign. r²SCAN has no unique form for spins that can tilt. On 60 random magnets with small cells, in the DFT code but with smearing, older PAW data and coarser k-meshes, the spin–orbit part in its multicollinear form, which we trust less, differed from the projected form's by a median of 21%, and had the other sign for 6."}, "notes": ["The anisotropy is for 0 K, and includes the dipolar energy. We haven't tested the orbital moments against measurements.", "The remaining notes are on the crystal's structure and ground state.", "A non-collinear magnetic order, of which none was calculated, may be lower.", "r²SCAN can give a metal moments that are too large, or that the real one lacks, and can choose the wrong order.", "r²SCAN's large moments on Mn made several metals' volumes over 5% too large in our tests.", "r²SCAN puts the magnetic metals Cr, Fe and Co too low in energy beside many of their compounds, so this crystal's energy above the hull may be too high."], "caution": "The crystal's structure or ground state is in some doubt; see the notes after the results.", "structure": {"cell": {"a": 5.632, "b": 11.141, "c": 3.851}, "sites": [["Mn", "4e", 0.25, 0.25, 0], ["Mn", "4g", 0.2383, 0, 0], ["Mn", "4j", 0, 0.3684, 0.5], ["Fe", "4j", 0, 0.1181, 0.5], ["N", "4i", 0, 0.3711, 0]], "relaxed_in": "r²SCAN", "starting_structure": "a calculated one from the Alexandria database"}, "values": {"anisotropy_constant_MJ_per_m3": 0.13, "anisotropy_energy_meV_per_magnetic_atom": 0.012, "easy_axis": "a", "hard_axis": "c", "direction_is_clear_of_the_k_point_error": true, "orbital_moments_μB": {"spins along a": {"Mn1": 0.008, "Mn2": 0.008, "Fe": 0.051}, "spins along b": {"Mn1": 0.008, "Mn2": 0.007, "Fe": 0.051}}}, "ground_state": {"method": "r²SCAN", "program": "dft", "energy_above_hull_meV_per_atom": 83, "magnetic_order": "antiferromagnetic"}, "notes_on_the_results": {"notes": ["In the calculated order, spins are parallel out to 2.63 Å, and opposed in half of the Fe–Mn2 pairs at 2.69 Å and in half of the Mn1–Mn3 pairs at 2.73 Å. An element's sites are numbered as they come in the structure. The real crystal's pattern can be another.", "Spin–orbit coupling is added to the collinear state by second variation. In r²SCAN the spin moments within atomic spheres are Mn1 ±3.01, Mn2 ±3.28, Mn3 ±2.84, Fe ±3.00, N ±0.06 μB. The magnetic atoms are taken to be those of Mn1, Mn2, Mn3 and Fe.", "The easiest direction is a. Spins along b cost 0.0122 meV per magnetic atom more, and along c, the hardest, 0.1455. The barrier between the first two is K = 0.130 MJ/m³, to within about 0.008 from the k-points and how they are summed.", "In meV per magnetic atom, the energy along b less that along a is made of +0.0120 from spin–orbit coupling in second variation with smearing, +0.0016 from removing the smearing and −0.0014 from the dipolar fields between the atoms (without a sample's shape). Half the change in each element's spin–orbit energy is Mn −0.0074, Fe +0.0188, N +0.0000. That splits what two elements cause together equally between them, and would add up to the first part if second order were exact.", "Orbital moments are means over a site's atoms, projected on orthogonalised (Löwdin) atomic orbitals, in second variation, and positive where parallel to the atom's spin.", "The dipolar part is summed over the spin density of the run without spin–orbit coupling. It leaves out each atom's field on itself, taking an atom to be all the points that lie nearest to it. With touching spheres as the atoms, it would be −0.0010 meV per magnetic atom, in place of −0.0014.", "In its projected form, r²SCAN sees the spin density only along the direction that is being tested, so a tilt of the spins away from that direction has no exchange field. Symmetry lets the spins cant when they lie along some of these directions. The projected form leaves out the energy of that canting, which can exceed the whole anisotropy, and reverse its sign.", "The finest k-mesh has 1,960 points. The directions' energies are summed on it by tetrahedra, which have no smearing but converge more slowly with the k-mesh. The density, the spin and orbital moments and the elements' shares have a Gaussian smearing of 0.1 eV. The PAW data and the cutoff, of 561 eV, are the defaults of the DFT code.", "The remaining notes are on the crystal's structure and ground state.", "In its magnetic order, a distortion shifts atoms by up to 0.06 Å, which is averaged out in the structure that is given."]}, "run_times": {"this_property": ["r²SCAN single point (20 atoms, 245 k-points, spin-polarised): 58 s on 8 vCPUs (Intel Xeon).", "NumPy and SciPy, dipolar sum over the spin density: 9 s on 8 vCPUs (Intel Xeon).", "r²SCAN single point with force-theorem magnetic anisotropy, continued from the converged state (20 atoms, 245 k-points, 1,960-point k-mesh for the non-self-consistent bands, spin-polarised): 19 min on 8 vCPUs (Intel Xeon).", "Together these used 2.7 vCPU-hours."]}}